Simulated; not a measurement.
{"property": "core-level binding energies and their shifts (XPS)", "surface": "amorphous SiO₂ with 4.1 OH per nm²", "species": "tBuCOOH (pivalic acid), adsorbed whole. No atom of it is within bonding distance of the surface. It donates 1 hydrogen bond and accepts 2 hydrogen bonds.", "structure_from": "r²SCAN+rVV10 in our DFT code relaxed it, after a search with a learned potential. It's the lowest structure found in which the adsorbate stays whole, and its reactions, which may lead lower, weren't searched for. In that functional it lies at -1.32 eV from the clean slab and the free adsorbate.", "series": ["Core levels after adsorption of the carboxylic acids, RCOOH, on amorphous SiO₂ with 4.1 OH per nm², changing the group R", "Core levels after adsorption of tBuCOOH on hydroxylated amorphous oxides, changing the oxide", "Core levels after adsorption of tBuCOOH on the metals, nitrides and oxides that meet in selective deposition, changing the surface", "Core levels after adsorption of tBuCOOH on amorphous SiO₂, changing how the surface is ended"], "slab": "The slab was cut from a glass that the learned potential PET-MAD-S 1.6 quenched from the melt, and that r²SCAN+rVV10 relaxed to zero stress. Its lower part is held, and the cut bonds there are capped with H or OH. That potential chose which silanols to condense, and annealed the top, and r²SCAN+rVV10 then chose among several forms. Here its cell has 62 O, 29 Si, 22 H and 5 C in all, on 1.45 nm², which makes 0.69 of the added species per nm². This is one patch of 1.5 nm² of one glass, whose sites differ from each other and from other patches'. It has strained small rings, and hollows about 5 Å deep. The clean face is metastable, as a rearranged form of a slab of 101 atoms lies about 1.6 eV lower in r²SCAN+rVV10.", "definition": "A binding energy is the energy that takes one electron out of that atom's core shell, with the other electrons relaxed and the nuclei held, as in the main line of an X-ray photoelectron spectrum (XPS). It counts from the clean face's vacuum level, with the substrate's own lines held where they are on the clean face, as spectra are aligned in practice. A measured spectrum counts from the sample's Fermi level, and so lies several eV lower, so it's the distances between the lines here, the substrate's included, that compare with one. A shift is this line less the other, so that a positive one is a higher binding energy. Its initial-state part is the change in the depth of the shell's Kohn–Sham level without a hole, and its final-state part is the rest, which is negative where the hole is better screened. Satellites, multiplets and vibrations are left out.", "method": "Plane-wave PAW DFT in VASP 6.6.1, in r²SCAN, HSE06 and PBEsol, all on that one structure, with a cutoff of 450 eV, real-space projectors, Gaussian smearing of 0.05 eV, the Γ point, and the Coulomb kernel cut off across the vacuum. The PAW files are O, Si_GW, H and C. Each energy is the difference of two self-consistent total energies, with and without the hole (ΔSCF). The hole is spherical and has no spin, and the rest of the core is frozen. The runs have no spin. The electron leaves the slab. Our own classical correction turns the thin slab, with a hole in every cell, into a thick solid with one hole. It treats the hole as a charge in a layered dielectric (after Komsa and Pasquarello, Phys. Rev. Lett. 110, 095505, 2013), whose permittivity is the slab's own answer to a field in r²SCAN. With a hole the bands' fillings are held, with few or no empty bands, so VASP's warnings of too few bands and of their order are expected. The energy is minimised until a step gains under 3 meV, or for at most 16 steps (twice, if those still gain over 30), in PBEsol from the ground state's orbitals, and then in each other functional from the last one's. That aims at the state which grows out of the ground state, though where the hole pulls an empty level down, electrons can drift into it. Charges are Bader's, from critic2, and count the hole's own. They're only a rough guide to a shift, since a hole makes its atom's basin swell, and the border between two atoms of one element moves easily. So a species' gain of Bader electrons overstates what the hole draws from the slab, most of all where its atom is bonded to the surface. A bond here is a distance within about 0.4 Å of the sum of two covalent radii.", "scale": "The calculation gives only differences, so each functional is made to match one measured line of each element, which no shift depends on: O 1s at 539.9 eV in H2O gas (as given by Ozaki et al., 2016); C 1s at 290.84 eV in CH4 gas (as given by Wang and Chong, 2025); Si 2p3/2 at 107.1 eV in SiH4 gas (our estimate from the 107.3 eV that Ozaki et al., 2016 give for Si 2p, which we take for the doublet's centre).", "known_errors": "Our lab check was on OH, water and small molecules on oxides, half of them on TiO₂. r²SCAN missed 14 measured shifts between two lines of one element in one sample by 0.30 eV on average, or 11% of their mean size (HSE06 by 0.31 eV and PBEsol by 0.29 eV), and by 1.1 at most, and had the right sign in 14 of the 14 of 0.2 eV or more. It missed 4 distances between lines of unlike elements by 0.34 eV on average, or 0.16% (HSE06 by 0.26 eV and PBEsol by 0.53 eV), and by 0.5 at most. That met our own marks. It had no case like this one, with such a species on this sort of substrate, so these values' errors may be larger. On the molecules by which we chose the PAW files, r²SCAN's shifts differed on average from those of all-electron PySCF, whose whole core relaxes, by 0.03 eV for O (2%; 8 molecules; 0.05 eV in the final-state part alone), 0.05 eV for C (1%; 10 molecules; 0.03 eV in the final-state part alone) and 0.18 eV for Si (7%; 6 molecules; 0.11 eV in the final-state part alone). In tests on a few insulators and semiconductors, a line moved by 0.03 eV on average and 0.16 at most with the holes twice as far apart, at the same coverage (21 holes, in PBEsol); by 0.03 eV on average and 0.10 at most with a thicker slab (9 holes, in PBEsol); by 0.01 eV on average and 0.08 at most with a finer k-mesh (15 holes, in PBEsol); by 0.03 eV on average and 0.13 at most with a cutoff of 600 eV and exact projectors (9 holes, in r²SCAN). Between our thin slabs of one compound, the distance of the substrate's own lines from each other varies by up to about 0.4 eV (0.7 in SrTiO₃). No shift of a surface species from a free molecule was checked against measurements, and such a one also has the error of the face's vacuum level. The lines are for this coverage, and include the field of the species in the other cells. In three PBEsol tests outside metals, a quarter of the coverage moved a line by 0.14 to 0.37 eV, or 14 to 27% of the species' change to the vacuum level. A line also depends on its structure: bonds 0.02 Å shorter moved one molecule's Hf 4f by 0.22 eV.", "substrate": {"about": "Its own lines are of a hole on one atom near the clean slab's middle, which is only 5 Å under its outermost atoms, moved by their initial-state shifts to the mean of that element's atoms there.", "binding_energy_eV": {"Si 2p3/2": {"r²SCAN": 108.86, "HSE06": 108.91, "PBEsol": 108.59}, "O 1s": {"r²SCAN": 538.2, "HSE06": 538.17, "PBEsol": 538.16}}, "standard_deviation_of_those_atoms'_levels_in_r²SCAN_eV": {"Si": 0.18, "O": 0.16}, "electronic_permittivity_in_the_slab's_middle_in_r²SCAN": 2.3, "change_of_the_vacuum_level_from_the_clean_face's_in_r²SCAN_eV": 0.09}, "lines": [{"line": "O 1s", "atom": "O1", "which_is": "O in tBuCOOH (which has no bond to the surface), bonded to H and C", "atoms_like_it_with_itself": 1, "bond_lengths_ang": {"H": [0.98], "C": [1.32]}, "hydrogen_bonds": ["donated to O, 1.83 Å from the H"], "height_over_the_clean_face's_outermost_heavy_atom_ang": -0.5, "binding_energy_eV": {"r²SCAN": 539.46, "HSE06": 539.48, "PBEsol": 539.4}, "shifts": [{"from": "the substrate's own line", "eV": {"r²SCAN": 1.26, "HSE06": 1.31, "PBEsol": 1.24}, "initial-state_part_in_r²SCAN_eV": 0.97, "final-state_part_in_r²SCAN_eV": 0.29}, {"from": "free tBuCOOH's O bonded to H and C", "eV": {"r²SCAN": -0.36, "HSE06": -0.36, "PBEsol": -0.43}, "initial-state_part_in_r²SCAN_eV": 0.61, "final-state_part_in_r²SCAN_eV": -0.97}], "in_r²SCAN": {"bader_charge_without_and_with_the_hole_e": [-1.27, -0.76], "species'_gain_of_bader_electrons_with_the_hole": 0.11, "correction_for_the_hole's_images_already_included_eV": 2.3}}, {"line": "C 1s", "atom": "C2", "which_is": "C in tBuCOOH (which has no bond to the surface), bonded to 2 O and C", "atoms_like_it_with_itself": 1, "bond_lengths_ang": {"O": [1.23, 1.32], "C": [1.51]}, "height_over_the_clean_face's_outermost_heavy_atom_ang": -0.2, "doubt": "Its energy was slow to settle, probably as electrons drifted into a level that the hole pulls down. So every functional's value may include some or all of that transfer, and a measured line may be split, or lie higher. ", "binding_energy_eV": {"r²SCAN": 294.71, "HSE06": 294.99, "PBEsol": 294.56}, "shifts": [{"from": "free tBuCOOH's C bonded to 2 O and C", "eV": {"r²SCAN": 0.13, "HSE06": 0.16, "PBEsol": 0.05}, "initial-state_part_in_r²SCAN_eV": 1.06, "final-state_part_in_r²SCAN_eV": -0.93}], "in_r²SCAN": {"bader_charge_without_and_with_the_hole_e": [1.57, 0.48], "species'_gain_of_bader_electrons_with_the_hole": 0.1, "correction_for_the_hole's_images_already_included_eV": 2.32}}, {"line": "O 1s", "atom": "O3", "which_is": "O in tBuCOOH (which has no bond to the surface), bonded to C", "atoms_like_it_with_itself": 1, "bond_lengths_ang": {"C": [1.23]}, "hydrogen_bonds": ["accepted from O, 1.83 Å from the H", "accepted from O, 1.74 Å from the H"], "height_over_the_clean_face's_outermost_heavy_atom_ang": -0.1, "binding_energy_eV": {"r²SCAN": 538.1, "HSE06": 538.09, "PBEsol": 538.14}, "shifts": [{"from": "the substrate's own line", "eV": {"r²SCAN": -0.1, "HSE06": -0.08, "PBEsol": -0.02}, "initial-state_part_in_r²SCAN_eV": -0.02, "final-state_part_in_r²SCAN_eV": -0.08}, {"from": "free tBuCOOH's O bonded to C", "eV": {"r²SCAN": 0.27, "HSE06": 0.25, "PBEsol": 0.23}, "initial-state_part_in_r²SCAN_eV": 1.22, "final-state_part_in_r²SCAN_eV": -0.95}], "in_r²SCAN": {"bader_charge_without_and_with_the_hole_e": [-1.25, -0.71], "species'_gain_of_bader_electrons_with_the_hole": 0.11, "correction_for_the_hole's_images_already_included_eV": 2.32}}, {"line": "C 1s", "atom": "C4", "which_is": "C in tBuCOOH (which has no bond to the surface), bonded to 3 H and C", "atoms_like_it_with_itself": 3, "bond_lengths_ang": {"H": [1.09, 1.09, 1.09], "C": [1.54]}, "height_over_the_clean_face's_outermost_heavy_atom_ang": 1.2, "binding_energy_eV": {"r²SCAN": 290.11, "HSE06": 290.13, "PBEsol": 290.08}, "shifts": [{"from": "free tBuCOOH's C bonded to 3 H and C", "eV": {"r²SCAN": -0.58, "HSE06": -0.59, "PBEsol": -0.63}, "initial-state_part_in_r²SCAN_eV": 0.09, "final-state_part_in_r²SCAN_eV": -0.67}], "in_r²SCAN": {"bader_charge_without_and_with_the_hole_e": [0.0, -1.07], "species'_gain_of_bader_electrons_with_the_hole": 0.06, "range_of_the_like_atoms'_initial-state_shifts_from_this_one_eV": [-0.07, 0.05], "correction_for_the_hole's_images_already_included_eV": 2.45}}, {"line": "C 1s", "atom": "C5", "which_is": "C in tBuCOOH (which has no bond to the surface), bonded to 4 C", "atoms_like_it_with_itself": 1, "bond_lengths_ang": {"C": [1.51, 1.52, 1.54, 1.54]}, "height_over_the_clean_face's_outermost_heavy_atom_ang": 0.0, "binding_energy_eV": {"r²SCAN": 290.96, "HSE06": 291.04, "PBEsol": 291.03}, "shifts": [{"from": "free tBuCOOH's C bonded to 4 C", "eV": {"r²SCAN": -0.33, "HSE06": -0.34, "PBEsol": -0.39}, "initial-state_part_in_r²SCAN_eV": 0.36, "final-state_part_in_r²SCAN_eV": -0.69}], "in_r²SCAN": {"bader_charge_without_and_with_the_hole_e": [0.05, -1.0], "species'_gain_of_bader_electrons_with_the_hole": 0.07, "correction_for_the_hole's_images_already_included_eV": 2.35}}], "agreement_of_the_functionals": {"shifts_whose_sign_they_agree_on": 5, "shifts_whose_sign_they_disagree_on": 0, "other_shifts_within_0.1_eV_of_zero_in_one_or_more": 2, "their_mean_span": "0.07 eV, or 16% of the shifts' mean size"}, "clean_face's_top_atoms'_binding_energies_in_r²SCAN_eV": ["O bonded to H and Si, 0.0 Å deep: 537.80", "O bonded to H and Si, 0.4 Å deep: 538.92", "O bonded to 2 Si, 2.8 Å deep: 538.15"], "structure": {"about": "In Å, with z along the outward normal. The atoms with lines are numbered, and the rest of the species and the slab's nearest atoms follow.", "cell_ang": [[12.048, 0.0, 0.0], [-0.184, 12.041, 0.0], [0.0, 0.0, 23.0]], "atoms": ["O1 0.00 0.00 0.00", "C2 -0.18 1.29 0.26", "O3 -1.31 1.77 0.36", "C4 1.84 1.43 1.65", "C5 1.11 2.06 0.45", "C 1.98 1.92 -0.80", "C 0.80 3.52 0.72", "H 1.51 2.37 -1.67", "H 2.19 0.87 -1.02", "H 2.93 2.43 -0.62", "H 1.73 4.07 0.87", "H 0.28 3.98 -0.13", "H 0.18 3.65 1.61", "H 2.10 0.40 1.46", "H 2.77 1.99 1.82", "H 1.23 1.48 2.56", "H -0.88 -0.43 -0.06", "H -2.18 3.27 0.25", "O -2.70 -0.53 0.04", "H -2.52 0.40 0.31", "O -0.29 3.20 -3.06", "O -7.76 -0.66 -0.72", "O 0.00 5.81 -1.99", "O -2.89 3.94 0.16", "O -6.72 1.40 0.49", "H -6.43 2.33 0.38", "O -6.88 1.38 -2.16", "O -0.03 0.54 -3.47", "Si -3.70 -0.68 -1.23", "Si -0.80 4.75 -2.95", "O -1.80 6.37 -0.26", "O 0.99 -1.79 -2.43", "Si -6.62 0.48 -0.81", "Si -0.68 1.94 -4.03", "Si -2.81 5.21 -0.83", "O -3.30 0.46 -2.30", "O -2.30 4.77 -2.33", "Si -0.80 7.08 -1.32", "O -1.45 -1.63 -3.30", "O -3.47 -2.20 -1.81"]}, "run_times": ["the ground state of a slab in VASP, in PBEsol and then r²SCAN and then HSE06, with its answer to a field (118 atoms): 702 s on 16 vCPUs (AMD EPYC).", "a core hole of a slab in VASP, in PBEsol and then r²SCAN and then HSE06, 5 runs (118 atoms): 537 to 691 s each on 16 vCPUs (AMD EPYC, Intel Xeon)."]}